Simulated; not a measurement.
{"formula": "TiGe2O6", "space_group": "C2/c", "property": "relaxed structure and formation energy", "method": {"name": "r²SCAN", "program": "dft", "known_error": "On oxides and halides in our tests, it missed measured formation enthalpies by 0.07 eV per atom and volumes by 1% on average. Its competing phases and elements may have used any of our builds. Put on one zero, their energies agreed within 0.13 meV per atom in nine of ten, but about one magnetic run in fifty ended in another state."}, "notes": ["The hull is built from a list of measured and predicted phases of these elements, in the same method. Most of those were relaxed by a learned potential and then loosely by DFT, which in a few left the potential's cell as it was.", "In our tests the cohesive energies of 22 transition metals missed by 0.4 eV per atom on average, and a compound carries its elements' errors in proportion.", "A label such as O1 counts that element's sites, in the structure's order.", "The formation energy is relative to ω-Ti (lower in r²SCAN than its usual form), diamond Ge and O₂ molecules.", "The relaxed crystal is itself among the listed phases, one from the Materials Project.", "In a wide-gap oxide of Ti, V, Nb, Ta, Mo or W, the gap in r²SCAN is typically 0 to 15% below the measured edge of absorption, by our tests."], "caution": "Some of these results are doubtful; see the notes after them.", "values": {"formation_energy_eV_per_atom": -2.269, "energy_above_hull_meV_per_atom": 51, "cohesive_energy_eV_per_atom": 5.55, "band_gap_eV": 3.81, "gap_is_direct": false, "least_direct_gap_eV": 3.87, "density_g_per_cm3": 4.15, "volume_Å3_per_atom": 12.86, "magnetic_order": "none", "dimensions_of_bonding": 3, "is_polar": false, "nearest_neighbours_Å": {"Ge–O": 1.73, "Ti–O": 1.82}, "neighbours": {"Ti": "6 O (2 at 1.82, 2 at 2.02 and 2 at 2.10 Å) [TiO₆ octahedron, uneven bonds, angles 73 to 103°]", "Ge": "4 O (2 at 1.73, 1 at 1.74 and 1 at 1.77 Å) [GeO₄ tetrahedron, angles 104 to 115°]", "O1": "1 Ge at 1.77 Å and 2 Ti at 2.02 and 2.10 Å", "O2": "2 Ge at 1.73 Å (132° apart)", "O3": "1 Ge at 1.74 Å and 1 Ti at 1.82 Å (Ge–O–Ti 149°)"}, "shortest_distances_of_other_pairs_Å": {"Ge–Ge": 3.17, "Ti–Ge": 3.27, "Ti–Ti": 3.32}, "lowest_mixture_of_other_formulas": [{"formula": "GeO2", "space_group": "P4_2/mnm", "share_of_atoms": 0.667, "formation_energy_eV_per_atom": -1.818, "structure_is_from": "the Materials Project"}, {"formula": "TiO2", "space_group": "I4_1/amd", "share_of_atoms": 0.333, "formation_energy_eV_per_atom": -3.326, "structure_is_from": "the Materials Project"}], "energy_above_that_mixture_meV_per_atom": 51}, "structure": {"cell": {"a": 9.969, "b": 8.89, "c": 5.554, "beta": 109.84}, "sites": [["Ti", "4e", 0, 0.1019, 0.25], ["Ge", "8f", 0.2049, 0.4139, 0.2572], ["O", "8f", 0.1075, 0.0681, 0.6251], ["O", "8f", 0.1346, 0.5232, 0.4444], ["O", "8f", 0.1418, 0.23, 0.2448]], "relaxed_in": "r²SCAN", "before_relaxation": {"source": "a calculated one from the Materials Project", "space_group": "C2/c", "cell": {"a": 10.058, "b": 9.051, "c": 5.592, "beta": 108.39}, "sites": [["Ti", "4e", 0, 0.107, 0.25], ["Ge", "8f", 0.2055, 0.4143, 0.2728], ["O", "8f", 0.1081, 0.068, 0.6163], ["O", "8f", 0.1343, 0.4806, 0.5003], ["O", "8f", 0.1362, 0.2332, 0.2143]]}}, "notes_on_the_results": {"notes": ["DFT reaches this structure both by itself and after a learned potential has taken the relaxation's first steps. No distortion of lower symmetry was looked for, except any that an order of spins or orbitals brings, so the crystal may be unstable against one.", "The crystal's relaxation moved far from the starting structure.", "Through its 6 O, Ti shares edges with 2 Ti, and corners with 6 Ge. Through its 4 O, Ge shares corners with 3 Ti and 2 Ge (Ge–O–Ge 132°).", "The TiO₂ in the mixture lies 14 meV per atom below its usual form, which is in space group P4_2/mnm (COD 9001681).", "Another structure of this formula, one from the Materials Project in space group P2_1/c, is level with the crystal, and has nearly the same volume.", "No moments survive from a start with parallel spins.", "The band gap is indirect, from the zone-boundary point k = (1, 0, 0) to a point near k = (0, 0.62, 0). At their nearest, the two edges' k-points lie 0.27 Å⁻¹ apart. The least direct gap lies at the zone-boundary point k = (1, 0, 0). Here k is in the reciprocal axes of the conventional cell."]}, "run_times": {"relaxation_and_ground_state": ["The learned potential PET-MAD, first guess at the structure, which DFT may not use (18 atoms): 12 s on 4 vCPUs (AMD EPYC).", "r²SCAN single point, 3 runs (18 atoms): from 6 s to 23 s (both of those: 36 k-points, spin-polarised) on 4 vCPUs, summing to 37 s.", "r²SCAN relaxation, 2 runs (18 atoms): 16 s (30 k-points, 7 steps) and 25 s (36 k-points, 5 steps) on 4 vCPUs.", "r²SCAN single point with band energies, 2 runs (18 atoms, 36 k-points): 11 s (bands at 14 k-points) and 14 s (bands at 97 k-points) on 4 vCPUs.", "Together these used 7.7 vCPU-minutes."]}}